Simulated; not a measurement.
{"formula": "ScNi2Al", "space_group": "P6_3/mmc", "property": "Bader charges", "method": {"name": "r²SCAN, with Bader's analysis of the density", "program": "our DFT code", "known_error": "In our tests on over 100 crystals, our DFT code's and VASP's mean charges of an element differed by 0.01 e in the median, and by about 0.3 e at most, in perchlorates, where our DFT code's match a calculation with all the electrons."}, "notes": ["A Bader charge is not an oxidation state: in a salt it's usually smaller, and in an alloy it also counts how the atoms share the space.", "Our own script averages the atoms' charges, and gives any maximum of the density on a bond between two like atoms of a non-metal or metalloid to those atoms.", "Electrons between the atoms, as in an electride, count as an atom's unless the density has a maximum there."], "structure": {"cell": {"a": 4.248, "c": 7.253}, "sites": [["Sc", "2a", 0, 0, 0], ["Ni", "4f", "1/3", "2/3", 0.5924], ["Al", "2c", "1/3", "2/3", 0.25]], "relaxed_in": "r²SCAN", "starting_structure": "a calculated one from the Open Quantum Materials Database"}, "values": {"mean_charges_e": {"Sc": 1.49, "Ni": -1.34, "Al": 1.18}, "mean_basin_volumes_Å3": {"Sc": 10.5, "Ni": 17.8, "Al": 10.7}}, "ground_state": {"method": "r²SCAN", "program": "our DFT code", "energy_above_hull_meV_per_atom": 80, "magnetic_order": "none"}, "notes_on_the_results": {"notes": ["The remaining notes are on the crystal's structure and ground state.", "The crystal lies 80 meV per atom above another structure of this formula, one from the Materials Project in space group Fm-3m."]}, "run_times": {"this_property": ["Our DFT code, r²SCAN single point with Bader charges (8 atoms, 1,008 k-points): 33 s on 4 vCPUs (Intel Xeon)."]}}